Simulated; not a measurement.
{"title": "Selective deposition: Ru(EtCp)₂ [bis(ethylcyclopentadienyl)ruthenium] on a layer of the inhibitor hexyne [3-hexyne] on amorphous MoO₃ with 4.1 OH per nm² (a model of molybdenum's native oxide)", "layer": {"each_molecule_binds_by": "hexyne + H* → C₆H₁₁*", "molecules_in_the_full_cell": 4, "molecules_per_nm2": 2.7, "note": "The layer is taken as given here, whether or not it would form and last at a process's temperature."}, "notation": "A star marks what is bound to the surface, and an inhibitor's group is written as its formula in square brackets.", "series": [{"series": "Selective deposition: Ru(EtCp)₂ [bis(ethylcyclopentadienyl)ruthenium] on a layer of hexyne [3-hexyne] on each surface", "what_changes": "the surface"}, {"series": "Selective deposition: each precursor on a layer of hexyne [3-hexyne] on amorphous MoO₃ with 4.1 OH per nm² (a model of molybdenum's native oxide)", "what_changes": "the precursor"}, {"series": "Selective deposition: Ru(EtCp)₂ [bis(ethylcyclopentadienyl)ruthenium] on a layer of each inhibitor on amorphous MoO₃ with 4.1 OH per nm² (a model of molybdenum's native oxide)", "what_changes": "the inhibitor"}], "method": {"slab": "The slab is a free film of fixed area, which a learned potential quenched from the melt, gave three split water molecules on top, and annealed. r²SCAN+rVV10 then relaxed it, and found no lower form in three anneals of 2 ps from 600 K. Its lower part is held, and its back is bare. Learned potentials proposed the layer's packing. For this record DFT relaxed all but the 43 held atoms of the slab's 169 (Mo₂₄C₂₄H₄₆O₇₅), in a periodic cell of 13.00 by 13.00 Å at 120° (1.46 nm²) that is 35 Å high. Those atoms and that height are the full layer's.", "dft": "Plane-wave PAW DFT, with a cutoff of 540 eV (around which the plane waves fade out), the Γ point alone, Gaussian smearing of 0.01 eV and a dipole correction. Each gas is one molecule in a box, at the same cutoff. Structures were converged on r²SCAN+rVV10's own forces, to 0.05 eV/Å, or at worst 0.1, unless a doubt says otherwise, by our optimiser, in which a learned potential only chooses the next point. Each energy is then a single point with a search for lower electronic states, magnetic ones included. The values in HSE06-D3(BJ), optB88-vdW and rev-vdW-DF2 are such single points on r²SCAN+rVV10's structures, and not those methods' own minima or saddles.", "search": "The structures were proposed by the potential PET-MAD (PET-MAD-S 1.6, learned from r²SCAN without spin), with D3(BJ) added. For binding, the whole precursor was dropped on the layer from up to 28 starts, and the lowest were briefly annealed with the layer. A reaction's own start counts as bound too, unless the potential's way in to it has a hump that would hinder it. A lower start behind such a hump is noted, or listed as a reaction if it binds by over 1.8 eV. Each search's energies count from the lowest, in DFT, of a few forms of the layer alone, among them any lower one that it had itself made. These reactions were searched, unless a note says otherwise: the sort that is fastest on the clean face and up to two others, at the roomiest places that the layer leaves, and the likeliest of a few sorts of attack on the inhibitor. For each, the precursor was lowered into the layer from up to 28 starts, held with its bonds half made, and annealed. The lowest structures were climbed to saddles, or scanned along those bonds. Where the top was low, the precursor was also drawn back out by stages, to look for a higher point on its way in. DFT then converged the best path's top and its products, but didn't follow the path between them. A saddle has a negative curvature in DFT along the reacting bonds, and may have soft unstable motions besides. Where none was reached, the top is a structure that springs held, without the springs' energy, which can lie above or below the true saddle. Where the way in has a top too, the values are for the one whose free energy at 500 K is estimated to be higher, and each rate takes whichever is higher by its own method and temperature. One search or more was repeated with springs that keep the face's reacting atoms or the attacked inhibitor in place, as its first path had strayed. That can also bar a real path, such as one that pulls an atom out of the face. A second learned potential also annealed some of the best structures, and its structure is used where DFT found that clearly lower. Where that had lowered a saddle much, its products were also relaxed from there, and are given if they're clearly lower. A lower pose or path, or another reaction altogether, may exist.", "warnings": "The optimiser's points go through the program's interface for dynamics, which can warn of a trajectory's energy whenever the search jumps to an unrelated structure. A real change of electronic state at a given structure shows against its single point, and is then listed as a doubt.", "states": "All of these are r²SCAN+rVV10's, unless a key names another method. An atom's number is its place in the cell, and a bonded neighbour is any atom within about 1.3 times the sum of the covalent radii, which at a saddle can be a mere contact. Energies count from the surface before the step, with any arriving gas far away. Atoms' moments are Hirshfeld's. A slab's gap and edges are those of the whole thin slab at its k-points, surface states and underside included, so they aren't the material's own. The dipole is the whole cell's, and is positive where its positive end is on top. The room above a site is the mean distance to the inhibitors' nearest heavy atom from points 1.5, 3 and 4.5 Å above it, each counted up to 6 Å. Positions are those of the precursor and the atoms that hold it, with the vacuum along +z.", "rates": "Rates are by transition-state theory, from each named method's energies on r²SCAN+rVV10's structures, with a value for each temperature. The spread is the range of the methods' logarithms. rev-vdW-DF2 and optB88-vdW are close kin, so their agreement shows little. Gases are ideal, with their translation, rigid rotation, symmetry number and spin. Estimated vibrations come from a rule of ours, which turns a gas's rigid motions into soft vibrations and is fitted to calculated ones, so their prefactors are only typical ones. On 919 calculated states, most of them outside that fit, it misses the free energy's thermal part by 12% on average (about 13-fold in a rate at 280 °C), and by far more with bulky ligands, so it's shifted to match a like calculated state where there is one. For a bulky precursor that is bonded or reacting on an insulator's layer, that shift instead comes from fits of ours to how tightly its structure is held, made on about 4,000 calculated states. With each face left out in turn, they miss those states' thermal part by 5% on average (about threefold in a rate at 250 °C). They're less sure in the most crowded states, and at a top that is no saddle. Every site is taken to cover 0.2 nm², to match the calculated one, to ignore its neighbours and to trap each molecule that strikes it while it's empty. Desorption follows from that by detailed balance. “At once” marks a constant over kT/h, about 10¹³ s⁻¹, where this theory fails and no spread is given. A reaction's rate is how fast an unreacted site is converted for good, if that were its only reaction. A product can fall back until its by-product leaves, or until a further step uses it up, which is assumed to take a second. Only the time that a site spends unreacted is counted, so a rate can exceed that step's. The rate includes the wait for a molecule, so it can't exceed the collisions, and methods that all reach that limit may still differ on the barrier. Tunnelling, other conformers and a weakly bound molecule's free gliding are left out, so the spread isn't the whole error. These are single steps on an ideal face, and not rates of growth."}, "known_errors": ["This method's transition states missed our check against measurements: r²SCAN+rVV10 put 18 of 19, mostly of small molecules on silicon and metals, lower against the gas than experiments do, and was off by 0.38 eV on average (76% of their mean size, or 3.7 decades in a rate at 250 °C), and rev-vdW-DF2 by 0.30 eV (59%). A second check judged r²SCAN+rVV10's mean errors by pass marks that we fixed beforehand. Its measurements are mostly of small molecules, and its desorptions mostly of weakly bound ones, near 200 K. The 55 free-energy barriers to desorption from metals were 22% off, mostly too high, which passes, but is no better than guessing one value for all (rev-vdW-DF2 was 30% off, mostly too low, and misses). Without Au and Ag r²SCAN+rVV10's error is 32%, which would miss. The 31 on bare oxides and graphite were 18% off, which passes (rev-vdW-DF2 was 29% off, and misses). The 20 prefactors of desorption were 1.5 decades off, mostly too high, which only just passes, but is no better than guessing one value for all. The 16 free-energy barriers to a first reaction on metals were 26% off, mostly too low, which misses (rev-vdW-DF2 was 26% off, mostly too low, and misses). The 14 free-energy barriers to a layer's decomposition on metals were 51% off, mostly too high, which misses, and is no better than guessing one value for all (rev-vdW-DF2 was 50% off, and misses). The worst was four times too high, in a perfect layer that left its fragments no free site, and 3 more layers gave no value. The 10 chances that a precursor reacts at a collision were 4.2 decades off, too high in 8, which misses, and is no better than guessing one value for all (rev-vdW-DF2 was 4.0 decades off, too high in 8, and misses). About half of those references are our estimates from the dose that saturates a face, whereas the calculation is for its best site. The 12 chances that H₂ or CH₄ reacts at a collision with a metal were 1.6 decades off, too high in 12, which passes (rev-vdW-DF2 was 1.0 decades off, too high in 10, and passes). The 43 full layers' densities were 27% off, which misses. On metals the outcome was right for 42 of 43 molecules that react on heating, and 18 of 27 that leave whole, which misses. Another 5 of its slowest cases hadn't ended. No rate was checked for a precursor of Mo, Ru or Hf, on a native oxide, or for any precursor on a layer.", "The layer is one packing in a small periodic cell, on an ideal slab, and a missing molecule repeats in every cell. A real layer has a range of gaps, and boundaries and dirt, and can spread aside to make room. A co-reactant can also change it, as by hydrolysing a silane's remaining ligands. So these numbers don't say whether a real film grows. No barrier in a layer has been checked against a measurement.", "Forty cases on layers were searched again, from another seed and with twice the effort. In r²SCAN+rVV10, 76 bound states moved by 0.06 eV on average (5% of the binding), and three were lower by 0.2 to 0.9 eV. 126 reactions' tops moved by 0.15 eV (13% of their mean distance from the gas's level): 12 were lower by 0.2 to 1.3 eV, and 14 higher by 0.2 to 1.0. So the fastest rate at 250 °C moved over a hundredfold on 17 of 75 faces. Both searches share their potentials and their rules for sites, and can miss the same path.", "Outside the rates, energies are electronic ones, extrapolated to no smearing, with no zero-point, thermal or entropy terms and no spin–orbit coupling. They hold for this slab and coverage, and the slab's size wasn't varied for this case.", "These are calculated steps on ideal slabs, and no forecast of whether or where a film grows, even where the methods agree. A rule that we built on such steps called 22 of 50 published cases of selective deposition rightly (44%), where always saying “no selectivity” gets 25."], "doubts": ["This is one patch of 1.5 nm² of one glass, whose sites differ from each other and from other patches'. It has a hollow about 5 Å deep. All of its Mo is Mo(VI), where a real native oxide has lower oxides and the metal beneath it, which can take or give electrons."], "on_the_full_layer": {"doubts": ["Some of these results are doubtful; see the notes after them."], "the_layer_alone": {"room_above_the_roomiest_site_Å": 3.2, "gap_eV": {"r²SCAN+rVV10": 1.07, "HSE06-D3(BJ)": 1.59}, "band_edges_from_the_vacuum_eV": {"r²SCAN+rVV10": {"highest_filled": -5.43, "lowest_empty": -4.36}, "HSE06-D3(BJ)": {"highest_filled": -5.86, "lowest_empty": -4.27}}, "dipole_e_Å": 1.53}, "binding": {"value": {"quantity": "adsorption energy of the whole precursor, which is negative where it binds", "eV": {"r²SCAN+rVV10": -0.68, "HSE06-D3(BJ)": -0.68, "optB88-vdW": -0.93, "rev-vdW-DF2": -0.59}, "agreement": "The slab's 4 methods with dispersion agree on the sign, and span 0.34 eV, or 50% of r²SCAN+rVV10's value."}, "held_by": "no bond or hydrogen bond, going by distances", "shortest_distances_Å": {"its Ru to an inhibitor's H": 3.08}, "height_of_its_Ru_above_the_undisturbed_layer's_highest_heavy_atom_Å": 0.7, "bader_charge_of_the_bound_molecule_e": 0.02, "notes": ["HSE06-D3(BJ)'s values are less sure, since the program warned of the bound precursor and the layer alone (dispersion reference change)."]}, "reactions": [{"sort": "exchange of its EtCp with the face's O–H", "equation": "O–H* + Ru(EtCp)₂ → O–Ru(EtCp)* + EtCpH"}, {"sort": "scission of one of its C–H bonds", "equation": "Ru(EtCp)₂ → C₁₄H₁₇Ru* + H*, by C–H scission", "outcome": "Its products lie above any top that was found, so it rises to them.", "values": [{"quantity": "reaction energy with all the products on the surface, from the layer and the gas apart", "eV": {"r²SCAN+rVV10": -0.19, "HSE06-D3(BJ)": -0.3, "optB88-vdW": -0.18, "rev-vdW-DF2": 0.12}, "agreement": "The slab's 4 methods with dispersion disagree on the sign, and span 0.42 eV, or 221% of r²SCAN+rVV10's value."}], "notes": ["HSE06-D3(BJ)'s values are less sure, since the program warned of the reaction's top, the products on the surface and the layer alone (dispersion reference change).", "In optB88-vdW the atoms' moments differ much from r²SCAN+rVV10's in the reaction's top.", "In rev-vdW-DF2 the atoms' moments differ much from r²SCAN+rVV10's in the reaction's top."], "states": [{"state": "the products on the surface", "energy_eV": -0.19, "lengths_Å": {"H194–O35": 0.97, "C187–O3": 1.33, "C187–H194": 4.91}, "height_of_its_Ru_above_the_undisturbed_layer's_highest_heavy_atom_Å": 0.4, "bonded_neighbours_Å": {"O3": "C187 1.33, Mo13 1.94", "O35": "H194 0.97, Mo13 2.05, Mo45 2.11", "C187": "O3 1.33, C193 1.44, C188 1.44, Ru170 2.26", "H194": "O35 0.97"}, "bader_charges_e": {"O3": -1.17, "O35": -1.19, "C187": 0.58, "H194": 0.6}, "moments_muB": {"cell": 0.0, "Mo45": -0.69, "Mo13": 0.35, "Mo17": 0.31}, "gap_eV": {"r²SCAN+rVV10": 0.24, "HSE06-D3(BJ)": 0.85}, "dipole_e_Å": 1.7}], "positions_Å": {"the products on the surface": "O3 10.89 5.71 18.89; Mo13 9.68 5.07 17.52; O35 7.88 4.79 16.59; Mo45 6.74 4.81 14.81; Ru170 10.70 5.46 22.16; C171 9.34 4.18 23.28; C172 10.25 4.80 24.19; C173 9.86 5.66 25.35; C174 10.86 6.76 25.69; C175 11.57 4.36 23.84; C176 11.47 3.49 22.72; C177 10.09 3.37 22.37; H178 8.27 4.30 23.29; H179 9.72 5.02 26.23; H180 8.88 6.10 25.14; H181 10.98 7.43 24.84; H182 10.52 7.34 26.55; H183 11.84 6.35 25.93; H184 12.48 4.65 24.33; H185 12.30 3.00 22.23; H186 9.67 2.80 21.55; C187 10.84 6.31 20.07; C188 12.01 6.66 20.85; C189 13.42 6.35 20.47; C190 14.36 6.15 21.65; C191 11.55 7.44 21.96; C192 10.12 7.52 21.91; C193 9.68 6.79 20.76; H194 7.24 4.51 17.26; H195 13.81 7.16 19.84; H196 13.42 5.47 19.83; H197 14.44 7.05 22.26; H198 13.99 5.34 22.30; H199 15.36 5.88 21.31; H200 12.18 7.90 22.70; H201 9.49 8.06 22.60; H202 8.66 6.66 20.42"}}, {"sort": "an attack across the C–O bond that anchors the inhibitor", "equation": "O–[C₆H₁₁]* + Ru(EtCp)₂ → O–Ru(EtCp)* + [C₆H₁₁]EtCp", "outcome": "Its products didn't keep their bonds as DFT relaxed them."}], "rates": {"celsius": [150, 250, 350], "gas_pressure_Pa": 10, "log10_collisions_with_a_site_per_second": [4.2, 4.1, 4.1], "the_whole_molecule": {"vibrations": "estimated", "entropy_of_adsorption_J_per_mol_K_at_250_C_and_1_bar": -198, "desorption": {"log10_prefactor_per_second_at_250_C": 18.2, "arrhenius_activation_energy_eV_at_250_C": {"r²SCAN+rVV10": 0.57, "optB88-vdW": 0.82, "HSE06-D3(BJ)": 0.57}, "log10_rate_constant_per_second": {"r²SCAN+rVV10": [11.4, 12.8, "at once"], "rev-vdW-DF2": [12.5, "at once", "at once"], "optB88-vdW": [8.5, 10.4, 11.6], "HSE06-D3(BJ)": [11.4, 12.7, "at once"], "spread": [4.0, null, null]}}, "log10_share_of_sites_taken_if_it_did_not_react": {"r²SCAN+rVV10": [-7.3, -8.6, -9.5], "rev-vdW-DF2": [-8.3, -9.5, -10.3], "optB88-vdW": [-4.3, -6.2, -7.5], "HSE06-D3(BJ)": [-7.2, -8.6, -9.5], "spread": [4.0, 3.3, 2.8]}}, "reactions": [{"equation": "O–H* + Ru(EtCp)₂ → O–Ru(EtCp)* + EtCpH"}, {"equation": "Ru(EtCp)₂ → C₁₄H₁₇Ru* + H*, by C–H scission", "note": "Its energy rises all the way to its products, with no transition state. By r²SCAN+rVV10 at 150 °C its product mostly falls back, so its rate rests on the assumed further step, and would be higher if that is quicker.", "vibrations": "estimated", "log10_rate_of_first_reaching_its_product_per_site_per_second": {"r²SCAN+rVV10": [0.2, 0.0, -0.1], "rev-vdW-DF2": [-3.5, -3.0, -2.6], "optB88-vdW": [0.1, -0.1, -0.2], "HSE06-D3(BJ)": [1.5, 1.1, 0.8], "spread": [5.0, 4.1, 3.4]}, "log10_rate_per_site_per_second_if_it_were_the_only_reaction": {"r²SCAN+rVV10": [-12.7, -13.0, -13.2], "rev-vdW-DF2": [-16.4, -16.0, -15.7], "optB88-vdW": [-12.9, -13.2, -13.3], "HSE06-D3(BJ)": [-11.4, -12.0, -12.3], "spread": [5.0, 4.0, 3.4]}}]}, "notes_on_the_results": {"doubts": ["D3's coefficients for Mo switch near these structures, by a step of about 0.17 eV for each such atom, so HSE06-D3(BJ)'s values are less sure."]}}, "on_the_layer_with_one_molecule_missing": {"doubts": ["Some of these results are doubtful; see the notes after them."], "the_layer_alone": {"room_above_the_roomiest_site_Å": 4.0, "gap_eV": {"r²SCAN+rVV10": 1.03, "HSE06-D3(BJ)": 1.72}, "band_edges_from_the_vacuum_eV": {"r²SCAN+rVV10": {"highest_filled": -5.67, "lowest_empty": -4.65}, "HSE06-D3(BJ)": {"highest_filled": -6.19, "lowest_empty": -4.47}}, "dipole_e_Å": 1.25}, "binding": {"value": {"quantity": "adsorption energy of the whole precursor, which is negative where it binds", "eV": {"r²SCAN+rVV10": -0.8, "HSE06-D3(BJ)": -0.84, "optB88-vdW": -1.1, "rev-vdW-DF2": -0.73}, "agreement": "The slab's 4 methods with dispersion agree on the sign, and span 0.37 eV, or 46% of r²SCAN+rVV10's value."}, "held_by": "no bond or hydrogen bond, going by distances", "shortest_distances_Å": {"its H to an inhibitor's H": 2.16}, "height_of_its_Ru_above_the_undisturbed_layer's_highest_heavy_atom_Å": 2.3, "bader_charge_of_the_bound_molecule_e": 0.05, "notes": ["HSE06-D3(BJ)'s values are less sure, since the program warned of the bound precursor and the layer alone (dispersion reference change)."]}, "reactions": [{"sort": "exchange of its EtCp with the face's O–H", "equation": "O–H* + Ru(EtCp)₂ → O–Ru(EtCp)* + EtCpH", "outcome": "DFT converged a saddle. On the way in between the inhibitors, the potential found no hump that lay above both its own top of the reaction and a level 1.1 eV under the gas.", "doubts": ["Some of these results are doubtful; see the notes after them."], "values": [{"quantity": "energy of the saddle, from the layer and the gas apart", "eV": {"r²SCAN+rVV10": 1.26, "HSE06-D3(BJ)": 1.86, "optB88-vdW": 0.79, "rev-vdW-DF2": 1.32}, "agreement": "The slab's 4 methods with dispersion agree on the sign, and span 1.07 eV, or 85% of r²SCAN+rVV10's value."}, {"quantity": "barrier, from the bound precursor to the saddle", "eV": {"r²SCAN+rVV10": 2.06, "HSE06-D3(BJ)": 2.7, "optB88-vdW": 1.88, "rev-vdW-DF2": 2.05}, "agreement": "The slab's 4 methods with dispersion span 0.82 eV, or 40% of r²SCAN+rVV10's value."}, {"quantity": "that top less the same reaction's on the clean face, each from its own reactants apart, in its own cell and at its own best site, which needn't be the same one", "eV": {"r²SCAN+rVV10": 1.39, "HSE06-D3(BJ)": 2.0, "optB88-vdW": 1.15, "rev-vdW-DF2": 1.3}, "agreement": "The slab's 4 methods with dispersion agree on the sign, and span 0.85 eV, or 61% of r²SCAN+rVV10's value."}, {"quantity": "reaction energy with all the products on the surface, from the layer and the gas apart", "eV": {"r²SCAN+rVV10": -0.4, "HSE06-D3(BJ)": -0.05, "optB88-vdW": -0.84, "rev-vdW-DF2": -0.29}, "agreement": "The slab's 4 methods with dispersion agree on the sign, and span 0.79 eV, or 197% of r²SCAN+rVV10's value."}, {"quantity": "reaction energy with its last product in the gas, from the layer and the gas apart", "eV": {"r²SCAN+rVV10": 1.68, "HSE06-D3(BJ)": 2.14, "optB88-vdW": 1.3, "rev-vdW-DF2": 1.72}, "agreement": "The slab's 4 methods with dispersion agree on the sign, and span 0.84 eV, or 50% of r²SCAN+rVV10's value."}], "notes": ["HSE06-D3(BJ)'s values are less sure, since the program warned of the reaction's top, the products on the surface, the surface without what leaves and the layer alone (dispersion reference change)."], "states": [{"state": "the reaction's top", "energy_eV": 1.26, "lengths_Å": {"H100–C171": 1.45, "Ru154–O10": 2.04, "O79–H100": 1.18, "Ru154–C171": 3.3, "Ru154–C172": 2.9, "Ru154–C175": 2.26, "Ru154–C176": 2.3, "Ru154–C177": 2.95}, "height_of_its_Ru_above_the_undisturbed_layer's_highest_heavy_atom_Å": -0.7, "bonded_neighbours_Å": {"O10": "Mo57 1.73, Ru154 2.04", "O79": "H100 1.18, Mo57 2.00, Mo17 2.00", "H100": "O79 1.18", "Ru154": "O10 2.04, C155 2.12, C159 2.13, C161 2.14, C156 2.15, C160 2.15, C175 2.26, C176 2.30", "C171": "H178 1.09, C177 1.43, C172 1.44"}, "bader_charges_e": {"O10": -0.92, "O79": -1.1, "H100": 0.48, "Ru154": 0.84, "C171": -0.19}, "gap_eV": {"r²SCAN+rVV10": 0.36, "HSE06-D3(BJ)": 0.91}, "dipole_e_Å": 1.82}, {"state": "the products on the surface", "energy_eV": -0.4, "lengths_Å": {"H100–C171": 1.09, "Ru154–O10": 2.09, "O79–H100": 2.74, "Ru154–C171": 2.76, "Ru154–C172": 2.29, "Ru154–C175": 2.17, "Ru154–C176": 2.16, "Ru154–C177": 2.27}, "height_of_its_Ru_above_the_undisturbed_layer's_highest_heavy_atom_Å": -1.1, "bonded_neighbours_Å": {"O10": "Mo57 1.73, Ru154 2.09", "O79": "Mo57 1.87, Mo17 1.94", "H100": "C171 1.09", "Ru154": "O10 2.09, 9 C at 2.16 to 2.29", "C171": "H100 1.09, H178 1.10, C177 1.51, C172 1.52"}, "bader_charges_e": {"O10": -0.94, "O79": -0.99, "H100": 0.05, "Ru154": 0.89, "C171": 0.05}, "gap_eV": {"r²SCAN+rVV10": 1.03, "HSE06-D3(BJ)": 1.74}, "dipole_e_Å": 2.19}, {"state": "the surface without what leaves", "energy_eV": 1.68, "lengths_Å": {"Ru154–O10": 2.15}, "height_of_its_Ru_above_the_undisturbed_layer's_highest_heavy_atom_Å": -2.5, "bonded_neighbours_Å": {"O10": "Mo57 1.75, Ru154 2.15", "O79": "Mo17 1.90, Mo57 1.92", "Ru154": "C161 2.11, C155 2.12, C160 2.13, C159 2.14, C156 2.15, O10 2.15, O7 2.18, O43 2.33"}, "bader_charges_e": {"O10": -0.88, "O79": -1.0, "Ru154": 0.95}, "gap_eV": {"r²SCAN+rVV10": 0.81, "HSE06-D3(BJ)": 1.58}, "dipole_e_Å": 1.65}], "notes_on_the_results": {"doubts": ["Its saddle wasn't followed down to the reactants and the products."]}}, {"sort": "scission of one of its C–H bonds", "equation": "Ru(EtCp)₂ → C₁₄H₁₇Ru* + H*, by C–H scission, and then H₂O leaves to the gas"}, {"sort": "an attack across the C–O bond that anchors the inhibitor", "equation": "O–[C₆H₁₁]* + Ru(EtCp)₂ → O–Ru(EtCp)* + [C₆H₁₁]EtCp"}], "rates": {"celsius": [150, 250, 350], "gas_pressure_Pa": 10, "log10_collisions_with_a_site_per_second": [4.2, 4.1, 4.1], "the_whole_molecule": {"vibrations": "estimated", "entropy_of_adsorption_J_per_mol_K_at_250_C_and_1_bar": -198, "desorption": {"log10_prefactor_per_second_at_250_C": 18.2, "arrhenius_activation_energy_eV_at_250_C": {"r²SCAN+rVV10": 0.69, "rev-vdW-DF2": 0.62, "optB88-vdW": 0.98, "HSE06-D3(BJ)": 0.73}, "log10_rate_constant_per_second": {"r²SCAN+rVV10": [10.0, 11.6, 12.7], "rev-vdW-DF2": [10.9, 12.3, "at once"], "optB88-vdW": [6.5, 8.8, 10.3], "HSE06-D3(BJ)": [9.5, 11.2, 12.3], "spread": [4.4, 3.5, null]}}, "log10_share_of_sites_taken_if_it_did_not_react": {"r²SCAN+rVV10": [-5.9, -7.5, -8.6], "rev-vdW-DF2": [-6.7, -8.2, -9.1], "optB88-vdW": [-2.3, -4.6, -6.2], "HSE06-D3(BJ)": [-5.3, -7.1, -8.2], "spread": [4.4, 3.6, 2.9]}}, "reactions": [{"equation": "O–H* + Ru(EtCp)₂ → O–Ru(EtCp)* + EtCpH", "vibrations": "estimated", "over_its_transition_state_from_the_bound_molecule": {"log10_prefactor_per_second_at_250_C": 12.4, "log10_rate_constant_per_second": {"r²SCAN+rVV10": [-10.6, -6.2, -3.2], "rev-vdW-DF2": [-10.5, -6.1, -3.1], "optB88-vdW": [-8.5, -4.5, -1.8], "HSE06-D3(BJ)": [-18.2, -12.4, -8.4], "spread": [9.7, 7.9, 6.6]}}, "log10_rate_per_site_per_second_if_it_were_the_only_reaction": {"r²SCAN+rVV10": [-16.4, -13.7, -11.8], "rev-vdW-DF2": [-17.2, -14.3, -12.3], "optB88-vdW": [-10.9, -9.2, -8.0], "HSE06-D3(BJ)": [-23.6, -19.5, -16.6], "spread": [12.7, 10.3, 8.6]}}, {"equation": "Ru(EtCp)₂ → C₁₄H₁₇Ru* + H*, by C–H scission, and then H₂O leaves to the gas"}, {"equation": "O–[C₆H₁₁]* + Ru(EtCp)₂ → O–Ru(EtCp)* + [C₆H₁₁]EtCp, where the inhibitor's group is in square brackets", "vibrations": "estimated", "over_its_transition_state_from_the_bound_molecule": {"log10_prefactor_per_second_at_250_C": 12.2, "log10_rate_constant_per_second": {"r²SCAN+rVV10": [-29.3, -21.3, -15.9], "rev-vdW-DF2": [-30.1, -22.0, -16.5], "optB88-vdW": [-29.8, -21.8, -16.3], "HSE06-D3(BJ)": [-38.8, -29.1, -22.4], "spread": [9.5, 7.8, 6.5]}}, "log10_rate_per_site_per_second_if_it_were_the_only_reaction": {"r²SCAN+rVV10": [-35.1, -28.8, -24.5], "rev-vdW-DF2": [-36.8, -30.2, -25.7], "optB88-vdW": [-32.2, -26.4, -22.5], "HSE06-D3(BJ)": [-44.2, -36.2, -30.7], "spread": [12.0, 9.8, 8.2]}}]}, "notes_on_the_results": {"doubts": ["D3's coefficients for Mo switch near these structures, by a step of about 0.18 eV for each such atom, so HSE06-D3(BJ)'s values are less sure."]}}, "run_times": ["annealing of the layer with the learned potential PET-MAD and D3(BJ), 2 runs (153 to 169 atoms): 882 to 1,121 s each on 16 vCPUs (AMD EPYC).", "search for the precursor's poses on the layer with the learned potential PET-MAD and D3(BJ), 2 runs (186 to 202 atoms): 829 to 1,204 s each on 16 vCPUs (AMD EPYC, Intel Xeon).", "search for the precursor's reaction in the layer with the learned potential PET-MAD and D3(BJ), 7 runs (186 to 202 atoms): 3,439 to 5,760 s each on 16 vCPUs (AMD EPYC, Intel Xeon).", "r²SCAN+rVV10 relaxation of a molecule in the DFT code, with the learned potential PET-MAD choosing the steps, 4 runs (33 atoms): 48 to 336 s each on 16 vCPUs (AMD EPYC, Intel Xeon).", "r²SCAN+rVV10 single point of a molecule in the DFT code, with a search for lower electronic states, 3 runs (33 atoms): 36 to 301 s each on 16 vCPUs (AMD EPYC, Intel Xeon).", "r²SCAN+rVV10 relaxation, with the learned potential PET-MAD choosing the steps, 30 runs (153 to 202 atoms): 30 to 1,665 s each on 16 vCPUs (AMD EPYC, Intel Xeon).", "anneals by molecular dynamics, and relaxations with a learned potential, and not DFT, 9 runs (186 to 202 atoms): 132 to 193 s each on one shared H100.", "r²SCAN+rVV10 single point, with a search for lower electronic states, 25 runs (153 to 202 atoms): 228 to 1,277 s each on 16 vCPUs (AMD EPYC, Intel Xeon).", "r²SCAN+rVV10 search for a saddle in the DFT code, with the learned potential PET-MAD choosing the steps, 13 runs (186 to 202 atoms): 224 to 4,330 s each on 16 vCPUs (AMD EPYC, Intel Xeon).", "r²SCAN+rVV10 relaxation of a molecule in the DFT code, with the learned potential PET-MAD choosing the steps, 2 runs (3 to 17 atoms): 22 to 26 s each on 8 vCPUs (AMD EPYC).", "r²SCAN+rVV10 single point of a molecule in the DFT code, with a search for lower electronic states, 2 runs (3 to 17 atoms): 25 to 52 s each on 8 vCPUs (AMD EPYC, Intel Xeon).", "rev-vdW-DF2 single point, with a search for lower electronic states, 4 runs (153 to 186 atoms): 68 to 209 s each on 16 vCPUs (AMD EPYC, Intel Xeon).", "optB88-vdW single point, with a search for lower electronic states, 4 runs (153 to 186 atoms): 69 to 242 s each on 16 vCPUs (AMD EPYC, Intel Xeon).", "HSE06-D3(BJ) single point, with a search for lower electronic states, 4 runs (153 to 186 atoms): 567 to 1,762 s each on 16 vCPUs (AMD EPYC, Intel Xeon).", "rev-vdW-DF2 single point of a molecule in the DFT code, with a search for lower electronic states, 3 runs (33 atoms): 32 to 53 s each on 16 vCPUs (AMD EPYC, Intel Xeon).", "optB88-vdW single point of a molecule in the DFT code, with a search for lower electronic states, 3 runs (33 atoms): 22 to 81 s each on 16 vCPUs (AMD EPYC, Intel Xeon).", "HSE06-D3(BJ) single point of a molecule in the DFT code, with a search for lower electronic states (33 atoms): 10 s on one H200.", "rev-vdW-DF2 single point of a molecule in the DFT code, with a search for lower electronic states, 2 runs (3 to 17 atoms): 16 to 24 s each on 8 vCPUs (AMD EPYC).", "optB88-vdW single point of a molecule in the DFT code, with a search for lower electronic states, 2 runs (3 to 17 atoms): 15 to 18 s each on 8 vCPUs (AMD EPYC).", "HSE06-D3(BJ) single point of a molecule in the DFT code, with a search for lower electronic states, 2 runs (3 to 17 atoms): 16 to 34 s each on 8 vCPUs (AMD EPYC).", "HSE06-D3(BJ) single point of a molecule in the DFT code, with a search for lower electronic states, 2 runs (33 atoms): 100 to 120 s each on 16 vCPUs (Intel Xeon).", "rev-vdW-DF2 single points on 8 structures in the DFT code, with a search for lower electronic states (202 atoms): 882 s on 16 vCPUs (AMD EPYC).", "optB88-vdW single points on 8 structures in the DFT code, with a search for lower electronic states (202 atoms): 1,761 s on 16 vCPUs (Intel Xeon).", "HSE06-D3(BJ) single points on 8 structures in the DFT code, with a search for lower electronic states (202 atoms): 16,228 s on 16 vCPUs (Intel Xeon).", "r²SCAN+rVV10 held relaxation, with the learned potential PET-MAD choosing the steps, 5 runs (186 atoms): 493 to 1,322 s each on 16 vCPUs (AMD EPYC, Intel Xeon).", "rev-vdW-DF2 single points on 9 structures in the DFT code, with a search for lower electronic states (186 atoms): 3,045 s on 16 vCPUs (Intel Xeon).", "optB88-vdW single points on 9 structures in the DFT code, with a search for lower electronic states (186 atoms): 972 s on 16 vCPUs (AMD EPYC).", "HSE06-D3(BJ) single points on 9 structures in the DFT code, with a search for lower electronic states (186 atoms): 6,873 s on 16 vCPUs (AMD EPYC)."]}